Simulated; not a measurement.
{"formula": "LaBi3Se6", "space_group": "P2_1/m", "property": "point defect", "of": {"defect": "Mg on La's site"}, "method": {"name": "HSE06 supercell at one k-point, with the atoms held where r²SCAN+rVV10 left them after a search in PBEsol, and corrected for its size", "program": "VASP 6.6.1, with our DFT code for the band gap and the permittivities, and pydefect 0.10.1 for the correction"}, "notes": ["Charges from +1 to −1 were calculated, in a supercell of 60 atoms whose images lie 12.1 Å apart. There, at one mean-value k-point, away from Γ, VASP relaxed nine defect structures with PBEsol, and then, with r²SCAN+rVV10, the best at each charge that the defect held. A relaxation stops, often at its first step in the second functional, once it is predicted to gain under 4 meV more in the first or 8 meV in the second, and that gain is counted. One that runs out of steps may have up to 50 meV left. The size correction (after Kumagai and Oba) uses a static permittivity of 24 to 43 by axis.", "This Mg has no valence electron left to give once the defect's charge is −1, so at +1 the further holes are on the host's atoms. Only the nearest neighbours are listed, so longer bonds may be left out.", "The remaining notes are on the crystal's structure and ground state.", "Without spin–orbit coupling, the gap in r²SCAN+rVV10 of a compound of Pb, Bi or Po can be far wider than the real one, as it is in PbTe and Bi₂Te₃.", "With spin–orbit coupling a gap in r²SCAN+rVV10 is usually too narrow, so it needn't be nearer the real one than the gap without."], "caution": "The crystal's structure or ground state is in some doubt; see the notes after the results.", "structure": {"cell": {"a": 12.213, "b": 4.164, "c": 12.117, "beta": 108.36}, "sites": [["La", "2e", 0.1918, 0.25, 0.0419], ["Bi", "2e", 0.3385, 0.25, 0.4434], ["Bi", "2e", 0.5978, 0.25, 0.1505], ["Bi", "2e", 0.9711, 0.25, 0.6905], ["Se", "2e", 0.1193, 0.25, 0.4758], ["Se", "2e", 0.2439, 0.25, 0.8015], ["Se", "2e", 0.5723, 0.25, 0.3958], ["Se", "2e", 0.6065, 0.25, 0.9229], ["Se", "2e", 0.7701, 0.25, 0.7508], ["Se", "2e", 0.9669, 0.25, 0.1111]], "relaxed_in": "r²SCAN+rVV10", "starting_structure": "a calculated one from the Alexandria database"}, "values": {"host_band_gap_eV": 1.57, "stable_charges": [1, -1], "transition_levels": [{"charges": "+1/-1", "above_valence_band_eV": 0.44, "below_conduction_band_eV": 1.14}]}, "ground_state": {"method": "r²SCAN+rVV10", "program": "our DFT code", "energy_above_hull_meV_per_atom": 3, "magnetic_order": "none"}, "notes_on_the_results": {"notes": ["VASP then ran HSE06 on three of the defect's structures and on the perfect cell, with the atoms held. Those are the states that were stable in r²SCAN or might become so, and the hybrid hasn't tested any other charge. The valence-band top is the perfect cell's highest level, moved by r²SCAN's step from its k-point to the true top, and the gap of 1.6 eV is HSE06's by our DFT code. These values leave out spin–orbit coupling, which narrows the ground state's gap by 0.72 eV.", "As the Fermi level rises through the gap, the defect's charge goes from +1 to −1. (+1/−1) lies 0.44 eV above the valence-band top and 1.14 eV below the conduction-band bottom. It takes more than one electron at once (negative U), and there the charge 0 lies 0.35 eV higher.", "Counting from the valence-band top, the study from r²SCAN+rVV10's energies, in the same gap, has (+1/−1) at 0.32 eV.", "At a charge of −1, it has 4 Se at 2.66 to 2.87 Å, where La had 8 Se at 3.04 to 3.18 Å (of which 4 Se are now 3.40 to 3.75 Å away), and lies 0.6 Å off the site. At a charge of +1, it has 6 Se at 2.66 to 3.31 Å, where La had 8 Se at 3.04 to 3.18 Å (of which 2 Se are now 3.78 to 4.03 Å away), and lies 0.8 Å off the site, and one Se atom has moved 1.1 Å towards the defect's site, and two Se have formed a bond of 2.42 Å.", "The remaining notes are on the crystal's structure and ground state.", "The ground state's band edges weren't searched for again with spin–orbit coupling, so its gap with that may be too wide."], "on_the_method": {"known_error": "Only two deep acceptors' levels were checked, which were 0.06 and 0.13 eV deeper than measured."}}, "run_times": {"this_property": ["Our DFT code, r²SCAN single point (20 atoms, 18 k-points): 16 s on 4 vCPUs (AMD EPYC).", "Our DFT code, r²SCAN single point (20 atoms, 81 k-points): 19 s on 16 vCPUs (Intel Xeon).", "Our DFT code, r²SCAN single point with band energies, 2 runs (20 atoms, 18 k-points): 16 s (bands at 34 k-points) and 33 s (bands at 67 k-points) on 16 vCPUs (AMD EPYC).", "Our DFT code, r²SCAN single point with band energies, 2 runs (20 atoms): 26 s (18 k-points, bands at 11 k-points) and 33 s (36 k-points, bands at 4 k-points) on 4 vCPUs (AMD EPYC).", "Our DFT code, HSE06 single point with band energies (20 atoms, 36 k-points, bands at 4 k-points): 94 min on 32 vCPUs (AMD EPYC).", "Our DFT code, r²SCAN DFPT Γ-point phonons, permittivity and Born charges with their ground state (20 atoms, 48 k-points, further k-points of its own for the field's response): 6.4 min on 16 vCPUs (AMD EPYC).", "pydefect, finite-size charge corrections, 10 runs: 2 to 3 s each on 4 vCPUs (AMD EPYC), summing to 24 s.", "Its runs, timed or not, include those on the perfect crystal, and the semilocal search for the defect's structures."]}}